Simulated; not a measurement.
{"formula": "Cr2FeGaN", "space_group": "P4/mmm", "property": "magnetic ground state among collinear orders", "method": {"name": "r²SCAN", "program": "dft", "known_error": "On metals of V to Ni other than oxides and halides in our tests, it told rightly whether a magnet has a net moment or is an antiferromagnet in 82 of 96, made strong magnets' net moments 14% too large on average, and gave moments to 13 of 22 that have no magnetic order. Its competing phases and elements may have used any of our builds. Put on one zero, their energies agreed within 0.13 meV per atom in nine of ten, but about one magnetic run in fifty ended in another state."}, "notes": ["The moments are spins alone, and a site's is that within a sphere whose radius is about 0.4 of its atom's shortest bond.", "Plain r²SCAN's moments in the antiferromagnetic metals that we tested were about right where the measured ones are large, but 1 to 2 μB too high where those are about 2 μB or less. Plain r²SCAN also gives moments, small or large, to many metals that have no magnetic order.", "r²SCAN's large moments on Cr made several metals' volumes over 5% too large in our tests."], "caution": "Some of these results are doubtful; see the notes after them.", "values": {"magnetic_order": "antiferromagnetic", "kind_of_order_is_decided_in_this_method": true, "net_moment_μB_per_formula_unit": 0.0, "site_moments_μB": {"Cr": [2.55, -2.55, 2.24, -2.24], "Fe": [2.36, -2.36], "Ga": [0.06, -0.06]}, "list_of_orders": [{"order": "spins opposed in half of the Cr–Fe pairs at 2.77 Å, half of the Cr–Cr pairs at 2.81 Å, all of the Fe–Fe pairs at 3.87 Å and all of the bridged Cr–Cr pairs at 3.97 Å", "energy_meV_per_magnetic_atom": -42}, {"order": "the ground state's order (spins opposed in 1/4 of the Cr–Fe pairs at 2.77 Å, half of the Cr–Cr pairs at 2.81 Å, none of the Fe–Fe pairs at 3.87 Å and half of the bridged Cr–Cr pairs at 3.97 Å)", "energy_meV_per_magnetic_atom": -24}, {"order": "spins opposed in half of the Cr–Fe pairs at 2.77 Å, half of the Cr–Cr pairs at 2.81 Å, none of the Fe–Fe pairs at 3.87 Å and all of the bridged Cr–Cr pairs at 3.97 Å", "energy_meV_per_magnetic_atom": -23}, {"order": "Cr opposed to Fe (spins opposed in all of the Cr–Fe pairs at 2.77 Å, none of the Cr–Cr pairs at 2.81 Å, none of the Fe–Fe pairs at 3.87 Å and none of the bridged Cr–Cr pairs at 3.97 Å)", "energy_meV_per_magnetic_atom": 0}]}, "structure": {"cell": {"a": 3.986, "c": 3.802}, "sites": [["Cr", "2e", 0, 0.5, 0.5], ["Fe", "1a", 0, 0, 0], ["Ga", "1c", 0.5, 0.5, 0], ["N", "1b", 0, 0, 0.5]], "relaxed_in": "r²SCAN", "starting_structure": "a calculated one from the Alexandria database"}, "ground_state": {"method": "r²SCAN", "program": "dft", "energy_above_hull_meV_per_atom": 186}, "notes_on_the_results": {"notes": ["By their coarse meshes of k-points, the list's energies can be several meV off.", "Spins are opposed in 1/4 of the Cr–Fe pairs at 2.75 Å and in half of the Cr–Cr pairs at 2.82 Å. The spins form (100) layers 2.0 Å apart, two up and two down. The pairs that N bridges at over 140° are Fe–N–Fe at 3.80 Å (180°), all parallel; and Cr–N–Cr at 3.99 Å (180°), half opposed.", "This is the lowest state found from 14 collinear starts. The list's distances and energies, per Cr or Fe atom, are from rougher runs with fewer k-points, on the structure to which parallel spins first relaxed. With the two compared states relaxed and with the full k-points, this state lies 45 meV per Cr or Fe atom below the state that parallel spins led to. The order that is lowest in the list ends 10.7 meV per Cr or Fe atom above this one. Some spins of a parallel start turned over by themselves, so there is no relaxed parallel state to compare with. The list leaves out further states, from −16.0 up.", "In its magnetic order, a distortion strains the crystal by up to 2.2% and shifts atoms by up to 0.10 Å, which is averaged out in the structure that is given. Before that averaging, half of Cr has 2 N at 1.94 and 1.96 Å and half has 2 N at 2.04 Å."]}}